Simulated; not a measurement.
{"series": "Guests making the same hops into vacancies of amorphous Ru₈₀P₂₀: hop 1, between sites of Ru", "what_changes": "the guest", "about": "These values are gathered from the members' own records, and the series may have further members that aren't given here. A pair of members is compared in the methods that have both. The methods disagree on it if two put it in opposite orders, each by more than any stated margin, and it's otherwise too close to tell if one is within that margin. Signs are counted likewise. A percentage is null where the mean size is within the margin. Agreement between methods doesn't show that they're right.", "quantities": [{"quantity": "the energy of putting the guest on that site, against both elements, in eV", "methods_and_checks": ["Plane-wave PAW DFT, on paths that a learned potential proposed, in cells of 100 to 120 atoms that learned potentials quenched. The other methods are single points on them, and PBEsol's and RPBE's are scaled to their own volumes. This missed its check. In 16 cases in Pd–Cu–Si and Fe–Ni–B glasses, changes between guests in the main method's mean activation over the host's own atom were set against those in measured activation energies of diffusion (as tabulated by Faupel et al., Rev. Mod. Phys., 2003). They were off by a mean of 0.92 eV, or 105% of their measured size, and 20 of the 45 over 0.3 eV had the right sign. No barrier, binding, substitution energy or vacancy's energy was checked by itself. Sites differ, and one guest's barriers in one host scatter by a median 60% of their mean."], "members": [{"member": "Li", "r²SCAN": -0.08, "PBEsol": 0.06, "RPBE": -0.05}, {"member": "Be", "r²SCAN": -0.33, "PBEsol": -0.24, "RPBE": -0.31}, {"member": "B", "note": "With no vacancy beside it, the guest slid 1.2 Å off the site.", "r²SCAN": 0.55, "PBEsol": 0.7, "RPBE": 0.57}, {"member": "Na", "r²SCAN": 1.73, "PBEsol": 2.06, "RPBE": 1.93}, {"member": "Mg", "r²SCAN": -0.31, "PBEsol": -0.13, "RPBE": -0.22}, {"member": "Al", "r²SCAN": -1.39, "PBEsol": -1.24, "RPBE": -1.27}, {"member": "Si", "r²SCAN": -1.09, "PBEsol": -1.15, "RPBE": -1.0}, {"member": "P", "r²SCAN": -0.59, "PBEsol": -0.59, "RPBE": -0.44}, {"member": "K", "r²SCAN": 4.54, "PBEsol": 4.67, "RPBE": 4.75}, {"member": "Ti", "r²SCAN": -2.01, "PBEsol": -1.87, "RPBE": -1.79}, {"member": "V", "r²SCAN": -1.31, "RPBE": -1.18}, {"member": "Cr"}, {"member": "Mn"}, {"member": "Fe"}, {"member": "Co"}, {"member": "Ni"}, {"member": "Cu", "r²SCAN": 0.31, "PBEsol": 0.37, "RPBE": 0.33}, {"member": "Zn", "r²SCAN": -0.22, "PBEsol": -0.1, "RPBE": -0.11}, {"member": "Ga", "r²SCAN": -0.73, "PBEsol": -0.65, "RPBE": -0.59}, {"member": "Ge", "r²SCAN": -0.41, "PBEsol": -0.48, "RPBE": -0.35}, {"member": "Y", "r²SCAN": -0.38, "RPBE": -0.28}, {"member": "Zr", "r²SCAN": -1.59, "PBEsol": -1.43, "RPBE": -1.42}, {"member": "Nb", "r²SCAN": -1.35, "PBEsol": -1.24}, {"member": "Mo", "r²SCAN": -0.58, "PBEsol": -0.61, "RPBE": -0.55}, {"member": "Rh", "r²SCAN": -0.17, "PBEsol": -0.16, "RPBE": -0.15}, {"member": "Pd", "r²SCAN": 0.2, "PBEsol": 0.15, "RPBE": 0.2}, {"member": "Ag", "r²SCAN": 1.27, "RPBE": 1.27}, {"member": "In", "r²SCAN": 0.21, "PBEsol": 0.38, "RPBE": 0.46}, {"member": "Sn", "r²SCAN": -0.04, "PBEsol": 0.06, "RPBE": 0.1}, {"member": "Sb", "r²SCAN": 0.24, "PBEsol": 0.23, "RPBE": 0.32}, {"member": "Hf", "r²SCAN": -1.75, "PBEsol": -1.56, "RPBE": -1.53}, {"member": "Ta", "r²SCAN": -1.47, "PBEsol": -1.35, "RPBE": -1.33}, {"member": "W", "r²SCAN": -0.51, "RPBE": -0.5}, {"member": "Re", "PBEsol": -0.3, "RPBE": -0.24}, {"member": "Pt", "r²SCAN": -0.17}, {"member": "Au", "PBEsol": 0.82, "RPBE": 0.87}, {"member": "Bi", "r²SCAN": 1.68, "PBEsol": 1.62, "RPBE": 1.69}]}, {"quantity": "the guest's binding to the vacancy, positive where they attract, in eV", "methods_and_checks": ["Plane-wave PAW DFT, on paths that a learned potential proposed, in cells of 100 to 120 atoms that learned potentials quenched. The other methods are single points on them, and PBEsol's and RPBE's are scaled to their own volumes. This missed its check. In 16 cases in Pd–Cu–Si and Fe–Ni–B glasses, changes between guests in the main method's mean activation over the host's own atom were set against those in measured activation energies of diffusion (as tabulated by Faupel et al., Rev. Mod. Phys., 2003). They were off by a mean of 0.92 eV, or 105% of their measured size, and 20 of the 45 over 0.3 eV had the right sign. No barrier, binding, substitution energy or vacancy's energy was checked by itself. Sites differ, and one guest's barriers in one host scatter by a median 60% of their mean."], "members": [{"member": "Li", "r²SCAN": 0.17, "PBEsol": 0.17, "RPBE": 0.18}, {"member": "Be", "r²SCAN": 0.26, "PBEsol": 0.24}, {"member": "B", "note": "The guest's places with and without the vacancy are 2.0 Å apart, so the difference between two sites would count as binding."}, {"member": "Na", "r²SCAN": 0.44, "PBEsol": 0.47}, {"member": "Mg", "note": "Its record lists a doubt.", "PBEsol": 0.29}, {"member": "Al", "r²SCAN": 0.28}, {"member": "Si", "r²SCAN": 0.5, "PBEsol": 0.43, "RPBE": 0.47}, {"member": "P", "note": "The guest's places with and without the vacancy are 1.3 Å apart, so the difference between two sites might count as binding."}, {"member": "K", "note": "The guest's places with and without the vacancy are 1.7 Å apart, so the difference between two sites might count as binding."}, {"member": "Ti", "r²SCAN": 0.09, "PBEsol": 0.08, "RPBE": 0.08}, {"member": "V", "r²SCAN": -0.05, "PBEsol": -0.06, "RPBE": -0.05}, {"member": "Cr"}, {"member": "Mn"}, {"member": "Fe"}, {"member": "Co"}, {"member": "Ni"}, {"member": "Cu", "r²SCAN": 0.26, "PBEsol": 0.26, "RPBE": 0.26}, {"member": "Zn", "r²SCAN": 0.31, "PBEsol": 0.31, "RPBE": 0.32}, {"member": "Ga", "note": "Its record lists a doubt.", "r²SCAN": 0.39, "PBEsol": 0.38, "RPBE": 0.38}, {"member": "Ge", "r²SCAN": 0.54, "PBEsol": 0.49, "RPBE": 0.51}, {"member": "Y", "note": "The pair falls from its start with hardly any barrier, so that is no resting place."}, {"member": "Zr", "note": "Its record lists a doubt.", "r²SCAN": 0.37, "PBEsol": 0.4, "RPBE": 0.34}, {"member": "Nb", "r²SCAN": 0.15, "RPBE": 0.12}, {"member": "Mo", "r²SCAN": -0.02, "PBEsol": -0.03, "RPBE": -0.04}, {"member": "Rh", "r²SCAN": 0.15, "PBEsol": 0.16, "RPBE": 0.15}, {"member": "Pd", "r²SCAN": 0.33, "PBEsol": 0.33, "RPBE": 0.32}, {"member": "Ag", "r²SCAN": 0.44, "PBEsol": 0.44, "RPBE": 0.43}, {"member": "In", "note": "Its record lists a doubt.", "r²SCAN": 0.5, "PBEsol": 0.52, "RPBE": 0.49}, {"member": "Sn", "r²SCAN": 0.54, "RPBE": 0.52}, {"member": "Sb", "note": "Its record lists a doubt.", "r²SCAN": 0.63, "PBEsol": 0.62, "RPBE": 0.6}, {"member": "Hf", "note": "Its record lists a doubt.", "r²SCAN": 0.3, "PBEsol": 0.33, "RPBE": 0.28}, {"member": "Ta", "r²SCAN": 0.12, "PBEsol": 0.12, "RPBE": 0.1}, {"member": "W", "r²SCAN": -0.03, "PBEsol": -0.03, "RPBE": -0.04}, {"member": "Re", "r²SCAN": -0.09, "PBEsol": -0.1, "RPBE": -0.09}, {"member": "Pt", "r²SCAN": 0.34, "PBEsol": 0.35, "RPBE": 0.33}, {"member": "Au", "r²SCAN": 0.51, "PBEsol": 0.51, "RPBE": 0.5}, {"member": "Bi", "r²SCAN": 0.81, "RPBE": 0.78}]}, {"quantity": "the hop's barrier, in eV", "methods_and_checks": ["Plane-wave PAW DFT, on paths that a learned potential proposed, in cells of 100 to 120 atoms that learned potentials quenched. The other methods are single points on them, and PBEsol's and RPBE's are scaled to their own volumes. This missed its check. In 16 cases in Pd–Cu–Si and Fe–Ni–B glasses, changes between guests in the main method's mean activation over the host's own atom were set against those in measured activation energies of diffusion (as tabulated by Faupel et al., Rev. Mod. Phys., 2003). They were off by a mean of 0.92 eV, or 105% of their measured size, and 20 of the 45 over 0.3 eV had the right sign. No barrier, binding, substitution energy or vacancy's energy was checked by itself. Sites differ, and one guest's barriers in one host scatter by a median 60% of their mean."], "members": [{"member": "Li", "PBEsol": 0.52, "RPBE": 0.52}, {"member": "Be", "r²SCAN": 0.79, "PBEsol": 0.77, "RPBE": 0.74}, {"member": "B", "note": "From both sites the guest relaxed to within 1 Å of one place, so it makes no hop between them."}, {"member": "Na", "r²SCAN": 0.26, "PBEsol": 0.22, "RPBE": 0.21}, {"member": "Mg", "note": "Its record lists a doubt.", "r²SCAN": 0.24, "PBEsol": 0.13, "RPBE": 0.18}, {"member": "Al", "PBEsol": 0.54, "RPBE": 0.58}, {"member": "Si", "r²SCAN": 0.95, "PBEsol": 0.84, "RPBE": 0.83}, {"member": "P", "note": "Its record lists a doubt.", "r²SCAN": 0.49, "PBEsol": 0.46, "RPBE": 0.47}, {"member": "K", "note": "From both sites the guest relaxed to within 1 Å of one place, so it makes no hop between them."}, {"member": "Ti", "r²SCAN": 0.51, "PBEsol": 0.44, "RPBE": 0.43}, {"member": "V", "PBEsol": 1.49, "RPBE": 1.38}, {"member": "Cr"}, {"member": "Mn"}, {"member": "Fe"}, {"member": "Co"}, {"member": "Ni"}, {"member": "Cu", "PBEsol": 1.01, "RPBE": 0.97}, {"member": "Zn", "PBEsol": 0.59, "RPBE": 0.58}, {"member": "Ga", "note": "Its record lists a doubt.", "r²SCAN": 0.67, "PBEsol": 0.58, "RPBE": 0.57}, {"member": "Ge", "note": "From both sites the guest relaxed to within 1 Å of one place, so it makes no hop between them."}, {"member": "Y", "note": "The guest hardly rests at its start, as its path rises by under 0.05 eV, on the band or in the single points."}, {"member": "Zr", "note": "Its record lists a doubt.", "r²SCAN": 0.17, "PBEsol": 0.09, "RPBE": 0.13}, {"member": "Nb", "r²SCAN": 0.57, "PBEsol": 0.51, "RPBE": 0.51}, {"member": "Mo", "r²SCAN": 0.77, "PBEsol": 0.83, "RPBE": 0.73}, {"member": "Ru", "PBEsol": 1.78}, {"member": "Rh", "r²SCAN": 1.56, "PBEsol": 1.66, "RPBE": 1.46}, {"member": "Pd", "PBEsol": 1.47, "RPBE": 1.36}, {"member": "Ag", "r²SCAN": 0.89, "PBEsol": 0.92, "RPBE": 0.83}, {"member": "In", "note": "Its record lists a doubt.", "r²SCAN": 0.6, "PBEsol": 0.49, "RPBE": 0.5}, {"member": "Sn", "note": "From both sites the guest relaxed to within 1 Å of one place, so it makes no hop between them."}, {"member": "Sb", "note": "Its record lists a doubt.", "PBEsol": 0.96, "RPBE": 0.89}, {"member": "Hf", "note": "Its record lists a doubt.", "r²SCAN": 0.47, "PBEsol": 0.4, "RPBE": 0.37}, {"member": "Ta", "r²SCAN": 0.7, "PBEsol": 0.62, "RPBE": 0.61}, {"member": "W", "r²SCAN": 0.84, "PBEsol": 0.92, "RPBE": 0.81}, {"member": "Re", "RPBE": 1.94}, {"member": "Pt", "r²SCAN": 1.76, "PBEsol": 1.78, "RPBE": 1.62}, {"member": "Au", "RPBE": 0.99}, {"member": "Bi", "note": "From both sites the guest relaxed to within 1 Å of one place, so it makes no hop between them."}]}, {"quantity": "the energy of forming the vacancy beside the guest and making the hop, over that for the host's own atom, in eV", "methods_and_checks": ["Plane-wave PAW DFT, on paths that a learned potential proposed, in cells of 100 to 120 atoms that learned potentials quenched. The other methods are single points on them, and PBEsol's and RPBE's are scaled to their own volumes. This missed its check. In 16 cases in Pd–Cu–Si and Fe–Ni–B glasses, changes between guests in the main method's mean activation over the host's own atom were set against those in measured activation energies of diffusion (as tabulated by Faupel et al., Rev. Mod. Phys., 2003). They were off by a mean of 0.92 eV, or 105% of their measured size, and 20 of the 45 over 0.3 eV had the right sign. No barrier, binding, substitution energy or vacancy's energy was checked by itself. Sites differ, and one guest's barriers in one host scatter by a median 60% of their mean."], "members": [{"member": "Li", "PBEsol": -1.43}, {"member": "Be"}, {"member": "B", "note": "From both sites the guest relaxed to within 1 Å of one place, so it makes no hop between them."}, {"member": "Na", "PBEsol": -2.04, "RPBE": -1.81}, {"member": "Mg", "note": "Its record lists a doubt.", "PBEsol": -1.95, "RPBE": -1.66}, {"member": "Al"}, {"member": "Si", "PBEsol": -1.38}, {"member": "P", "note": "The guest's places with and without the vacancy are 1.3 Å apart, so the difference between two sites might count as binding."}, {"member": "K", "note": "From both sites the guest relaxed to within 1 Å of one place, so it makes no hop between them."}, {"member": "Ti", "PBEsol": -1.42}, {"member": "V", "r²SCAN": -0.12, "PBEsol": -0.23}, {"member": "Cr"}, {"member": "Mn"}, {"member": "Fe"}, {"member": "Co"}, {"member": "Ni"}, {"member": "Cu", "PBEsol": -1.04}, {"member": "Zn", "RPBE": -1.3}, {"member": "Ga", "note": "Its record lists a doubt.", "PBEsol": -1.59, "RPBE": -1.38}, {"member": "Ge", "note": "From both sites the guest relaxed to within 1 Å of one place, so it makes no hop between them."}, {"member": "Y", "note": "The guest hardly rests at its start, as its path rises by under 0.05 eV, on the band or in the single points."}, {"member": "Zr", "note": "Its record lists a doubt.", "PBEsol": -2.1, "RPBE": -1.77}, {"member": "Nb", "PBEsol": -1.42, "RPBE": -1.18}, {"member": "Mo", "PBEsol": -0.92}, {"member": "Rh", "PBEsol": -0.28, "RPBE": -0.26}, {"member": "Pd", "RPBE": -0.54}, {"member": "Ag", "PBEsol": -1.31, "RPBE": -1.17}, {"member": "In", "note": "Its record lists a doubt.", "PBEsol": -1.82, "RPBE": -1.56}, {"member": "Sn", "note": "From both sites the guest relaxed to within 1 Å of one place, so it makes no hop between them."}, {"member": "Sb", "note": "Its record lists a doubt.", "RPBE": -1.27}, {"member": "Hf", "note": "Its record lists a doubt.", "PBEsol": -1.71, "RPBE": -1.48}, {"member": "Ta", "RPBE": -1.06}, {"member": "W", "PBEsol": -0.83, "RPBE": -0.72}, {"member": "Re", "PBEsol": 0.44, "RPBE": 0.47}, {"member": "Pt", "PBEsol": -0.36, "RPBE": -0.28}, {"member": "Au", "PBEsol": -1.19}, {"member": "Bi", "note": "From both sites the guest relaxed to within 1 Å of one place, so it makes no hop between them."}]}]}